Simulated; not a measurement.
{"formula": "Sc2ZrGa2", "space_group": "P4/mbm", "property": "orbital make-up of the electronic states", "method": {"name": "r²SCAN, with Löwdin's projections of the states", "program": "our DFT code", "known_error": "In our tests on 61 crystals, our DFT code and VASP agreed within 0.05 eV on a centre and 1 point on a share nine times in ten, but another choice of orbitals often changes a share by 10 to 60% of itself, and typically moves a centre by 0.1 eV, or by 0.3 for an early metal's d and 0.7 for a metal's p."}, "notes": ["Our DFT code projects the states on free atoms' orbitals, made orthogonal by Löwdin's method, and our own script averages over energy, so counts and shares are approximate.", "A shell's centre is the mean energy of the middle 80% of its filled states, over all its element's atoms, and its marks are the means around their 10% and 90% points. Its count includes its share of the bonds, so a formally empty shell has one too.", "Energies are from the Fermi level, and states are counted down to −17 eV. A shell may have gaps between its marks, so its centre is a mean and needn't be a level. Weight in a distant band can pull a mark far out, and the centre too.", "Densities of states are of both spins, and are converged to about 5%, except beside narrow peaks and in dips. Those at the Fermi level are averaged over about 0.1 eV, so beside a steep edge they take in its tail.", "The rest of the states lies in shells that aren't named, such as most elements' outer s, or in no orbital, as between the atoms. Most metals' empty p shells aren't projected on, so their neighbours' counts and shares take in part of that weight.", "The d shell of Sc is wide enough to take in part of the neighbours' states, so its weight in the filled states and at the Fermi level can be too high.", "The remaining notes are on the crystal's structure and ground state.", "r²SCAN can give a metal moments that are too large, or that the real one lacks, and can choose the wrong order."], "structure": {"cell": {"a": 7.562, "c": 3.536}, "sites": [["Sc", "4g", 0.1759, 0.6759, 0], ["Zr", "2b", 0, 0, 0.5], ["Ga", "4h", 0.3762, 0.8762, 0.5]], "relaxed_in": "r²SCAN", "starting_structure": "a calculated one from the Alexandria database"}, "values": {"filled_shells": {"Sc 3d": {"electrons_per_atom": 1.8, "centre_eV": -1.43, "lower_mark_eV": -4.9, "upper_mark_eV": -0.2}, "Zr 4d": {"electrons_per_atom": 3.0, "centre_eV": -1.23, "lower_mark_eV": -3.7, "upper_mark_eV": -0.3}, "Ga 4s": {"electrons_per_atom": 1.2, "centre_eV": -6.47, "lower_mark_eV": -8.2, "upper_mark_eV": -3.5}, "Ga 4p": {"electrons_per_atom": 2.6, "centre_eV": -2.12, "lower_mark_eV": -5.3, "upper_mark_eV": -0.7}}, "states_at_the_fermi_level_per_eV_per_atom": 0.82, "mean_states_per_eV_per_atom_in_ranges_from_the_fermi_level": {"−1.5 to 0 eV": 0.88, "−0.3 to 0 eV": 0.69, "0 to 0.3 eV": 0.92, "0 to 1.5 eV": 0.73}, "shares_at_the_fermi_level_percent": {"Sc 3d": 49, "Zr 4d": 30, "Ga 4p": 14, "Ga 4s": 1, "the rest": 8}, "states_at_the_fermi_level_per_eV_per_atom_of_its_element": {"Sc 3d": 1.0, "Zr 4d": 1.21, "Ga 4s": 0.012, "Ga 4p": 0.28}}, "ground_state": {"method": "r²SCAN", "program": "our DFT code", "energy_above_hull_meV_per_atom": 94, "magnetic_order": "ferromagnetic"}, "notes_on_the_results": {"notes": ["Within 1.5 eV of the Fermi level the density of states, per eV and atom and averaged over about 0.1 eV, is highest (1.08) at −1.10 eV. It stays above half of that from −2.28 to +1.03 eV, which reaches beyond those 1.5 eV. Within 1.5 eV of the Fermi level it is lowest (0.42) at +1.30 eV."]}, "run_times": {"this_property": ["Our DFT code, r²SCAN single point with density of states (10 atoms, 250 k-points, 1,539-point k-mesh for the density of states, spin-polarised): 89 s on 16 vCPUs (Intel Xeon)."]}}